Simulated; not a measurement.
{"material": "amorphous SiO₂/largely crystalline HfO₂ with an oxide layer of 75% Mg and 25% Sc", "family": "dipole layers between amorphous silica and largely crystalline hafnia", "design": {"dopant": "Mg", "codopant": "Sc", "share": 25}, "added_cations_1e14_per_cm2": {"Mg": 5.44, "Sc": 1.81}, "method": "Learned potentials made this structure. NEP89 quenched the two films, and PET-MAD relaxed them, and then, with every mass set to 25 u, melted the middle of the stack at 5000 K, held it at 3200 K for 4.5 ps, cooled it to 1400 K in 9 ps and then to 100 K, and relaxed it. r²SCAN at 500 eV (PAW, Γ point, dipole correction) then relaxed it for up to 12 steps, towards 0.12 eV/Å. Atoms tagged 0 stayed where the potentials put them, and those tagged 2 moved as one body. The undoped stacks' and crystalline oxides' values were calculated beforehand in the DFT code, with the same PAW files. A threshold shift is the vacuum step of a blank, which is the same stack with a layer of HfO₂, less this stack's.", "check_against_measurements": "This method missed its check: for six elements, differences between mean shifts were 0.32 V off, where 0.25 was allowed and predicting no change gives 0.44. That supports a large change's direction, and not its size. The other quantities are unchecked. Measured with Sc alone, in other stacks: −0.05 V for a whole film of its oxide, with fixed charge taken out (Adachi et al., ECS Transactions 11(4), 157, 2007).", "limits": "There is no silicon channel, gate metal or fixed charge, and the layer was put at the interface by hand. The potentials have no explicit long-range electrostatics. PET-MAD's energies favour large dipoles more than r²SCAN's do, so it probably exaggerates differences between layers. The slab's free faces can set its gap. The melt's height is fixed by an assumed volume for each oxide, which the added thickness mostly repeats.", "note": "This is one small glass. Its step scatters from glass to glass by 0.6 to 1.2 V, depending on the layer, so only the mean of many is a prediction. A state's shares are as the DFT code divides it among the atoms, and another division would give other shares.", "zero_of_the_shifts": "The blank only adds HfO₂ to HfO₂, which should shift nothing, yet its vacuum step lies 0.26 ± 0.05 V from that of the stack with no layer, for an unknown cause. So the zero of these shifts is unsure by about that much, and those from the blank were mostly more negative than the measured ones.", "threshold_shift_of_all_cells_V": {"mean": -0.385, "standard_error": 0.079, "cells": 128, "mean_from_the_stack_with_no_layer": -0.121}, "r2SCAN": {"vacuum_step_hafnia_less_silica_eV": -2.276, "slab_gap_eV": 2.264, "highest_filled_state_shares": {"Si": 0.04, "O": 0.95, "Hf": 0.0, "Sc": 0.0, "Mg": 0.01}, "lowest_empty_state_shares": {"Si": 0.0, "O": 0.5, "Hf": 0.49, "Sc": 0.0, "Mg": 0.0}, "threshold_shift_V": 1.116, "largest_force_left_eV_per_angstrom": 0.117, "dopants": {"Mg": {"effective_coordination_number": 4.08, "oxygen_bond_angstrom": 2.008, "share_of_its_oxygens_on_Si": 0.48, "share_of_its_oxygens_on_Hf": 0.62}, "Sc": {"effective_coordination_number": 5.36, "oxygen_bond_angstrom": 2.11, "share_of_its_oxygens_on_Si": 0.42, "share_of_its_oxygens_on_Hf": 0.83}}, "Si_O_Si_bridges": 40, "oxygens_on_one_Si": 16, "O_O_bonds": 0}, "structure_from_the_learned_potentials": {"cell_angstrom": [10.5, 10.5, 29.0], "elements": "Si Si O O Si O Si O Si Si O O O O O O Si O O Si O O Si O O O O O Si O O O O Si O O Si Si O O Si O Si Si O O Si Si O O O O O O Si O O O O O O O Si O O Si O Si Si O O Si O O O O O O Hf O Hf O O O Hf O O O O O O O Hf O O Hf O O O Hf O Hf Hf Hf Hf O Hf O Hf Hf O Hf O O O O O Hf O O Hf Hf O O Hf Hf O O O O O O O O O Hf Hf O O O Hf O Hf Hf Sc O O Mg Mg Mg Mg O O O O Mg O O Mg Sc O", "tags": "01010000111000011101111001001111111001100001110001010110001110011110111022211112211121111122122211112122122121122121211221212111121112221121111211111111111111111", "positions_angstrom": [[4.026, 0.804, 6.395], [9.768, 0.375, 14.298], [7.85, 9.579, 5.549], [6.918, 7.416, 10.072], [6.425, 9.243, 6.307], [7.815, 1.216, 8.763], [9.622, 6.257, 6.224], [5.628, 2.714, 9.042], [6.61, 7.982, 11.569], [2.449, 2.008, 11.245], [0.225, 5.212, 12.933], [0.784, 2.546, 5.704], [5.471, 4.987, 5.756], [0.204, 5.222, 5.524], [9.85, 6.064, 7.843], [4.382, 6.863, 9.166], [7.062, 2.308, 9.651], [2.218, 1.952, 9.603], [6.724, 6.075, 7.816], [5.962, 6.425, 9.22], [0.033, 4.7, 10.208], [3.947, 1.676, 11.628], [0.326, 4.117, 11.712], [9.876, 7.841, 5.877], [8.093, 5.905, 5.715], [5.517, 9.163, 11.521], [2.8, 4.302, 5.644], [1.184, 4.244, 7.717], [8.031, 3.203, 11.648], [7.031, 1.837, 11.287], [1.718, 6.282, 9.114], [3.434, 4.492, 10.204], [9.126, 0.172, 12.807], [4.722, 4.053, 9.342], [5.884, 4.999, 9.973], [3.598, 0.368, 7.929], [8.024, 10.09, 8.673], [3.089, 6.143, 10.007], [7.492, 3.968, 12.937], [4.524, 2.376, 6.239], [1.084, 0.961, 6.008], [5.212, 10.276, 5.923], [9.383, 9.387, 6.119], [9.111, 9.516, 11.65], [9.614, 3.032, 11.995], [2.577, 9.145, 12.48], [1.238, 4.073, 6.105], [2.177, 0.593, 8.717], [4.113, 4.438, 7.896], [6.845, 7.505, 15.517], [6.049, 7.687, 5.908], [2.981, 6.745, 11.443], [2.629, 0.649, 5.527], [8.414, 9.786, 10.214], [6.656, 8.953, 17.972], [6.734, 9.429, 7.909], [9.28, 9.691, 7.724], [1.032, 0.646, 7.595], [8.01, 3.574, 10.045], [1.725, 3.347, 11.848], [1.417, 0.849, 11.846], [10.432, 10.447, 5.426], [4.257, 4.004, 6.339], [6.038, 6.866, 12.568], [6.454, 10.094, 16.754], [1.584, 9.79, 11.384], [0.125, 9.03, 11.465], [0.467, 5.274, 8.737], [0.156, 6.157, 14.257], [8.03, 8.473, 12.313], [2.005, 9.859, 9.798], [6.55, 6.152, 6.222], [5.428, 9.839, 22.762], [7.894, 8.42, 21.42], [2.878, 9.963, 22.875], [5.024, 5.459, 14.935], [7.471, 2.227, 15.879], [1.411, 9.687, 19.121], [0.444, 1.387, 18.575], [10.401, 9.99, 22.918], [9.73, 1.416, 22.566], [0.131, 5.348, 15.742], [0.068, 8.211, 20.798], [8.734, 10.278, 15.393], [9.496, 4.754, 22.433], [7.818, 4.817, 15.555], [6.857, 10.044, 19.177], [0.148, 4.965, 20.856], [5.342, 7.992, 17.875], [0.14, 1.124, 20.823], [2.989, 6.62, 22.803], [7.918, 4.568, 21.249], [4.976, 1.622, 18.831], [0.493, 3.079, 22.712], [8.362, 6.446, 22.893], [6.649, 10.024, 21.192], [5.094, 2.634, 14.402], [8.056, 8.078, 18.024], [5.361, 5.154, 20.706], [1.517, 6.492, 16.767], [5.457, 1.364, 20.957], [3.398, 8.585, 18.766], [4.133, 8.302, 22.314], [1.822, 3.075, 21.186], [4.908, 7.172, 15.89], [2.645, 8.329, 20.9], [1.534, 10.026, 21.269], [4.584, 2.136, 16.911], [4.184, 1.116, 22.566], [8.09, 0.87, 17.207], [9.539, 10.369, 18.28], [9.555, 8.095, 22.47], [0.302, 6.506, 22.774], [5.328, 8.335, 20.666], [2.723, 4.867, 20.959], [5.716, 4.673, 17.669], [5.71, 1.806, 23.574], [4.201, 3.81, 15.731], [2.893, 8.062, 16.832], [8.58, 3.026, 23.274], [6.859, 6.394, 21.376], [7.536, 3.858, 17.337], [7.968, 0.936, 21.844], [10.429, 7.891, 16.788], [4.252, 5.003, 22.468], [4.18, 4.953, 18.947], [6.91, 2.132, 18.451], [4.13, 10.377, 18.806], [9.264, 6.97, 14.327], [3.409, 3.08, 22.637], [9.39, 2.442, 17.791], [0.79, 6.546, 18.749], [3.321, 0.347, 14.953], [5.481, 6.832, 22.75], [2.663, 1.211, 21.045], [1.616, 6.53, 21.205], [5.256, 0.919, 15.252], [3.176, 5.261, 17.06], [5.941, 4.359, 23.254], [1.526, 1.302, 16.996], [1.703, 1.592, 15.117], [3.364, 6.677, 19.359], [10.122, 8.453, 18.599], [6.77, 2.873, 22.335], [2.378, 8.97, 14.472], [10.122, 1.95, 14.602], [1.069, 3.152, 19.285], [10.336, 4.69, 18.941], [6.728, 5.561, 13.86], [7.446, 9.04, 14.34], [8.55, 3.246, 14.507], [6.219, 0.003, 13.844], [4.226, 8.184, 14.419], [2.446, 3.38, 15.027], [3.807, 3.081, 19.444], [4.152, 7.86, 12.407], [8.713, 5.271, 18.044], [0.746, 10.228, 14.479], [5.488, 0.589, 12.076], [8.647, 6.611, 16.262], [1.507, 7.047, 14.618]]}, "structure_after_r2SCAN": {"cell_angstrom": [10.5, 10.5, 29.0], "elements": "Si Si O O Si O Si O Si Si O O O O O O Si O O Si O O Si O O O O O Si O O O O Si O O Si Si O O Si O Si Si O O Si Si O O O O O O Si O O O O O O O Si O O Si O Si Si O O Si O O O O O O Hf O Hf O O O Hf O O O O O O O Hf O O Hf O O O Hf O Hf Hf Hf Hf O Hf O Hf Hf O Hf O O O O O Hf O O Hf Hf O O Hf Hf O O O O O O O O O Hf Hf O O O Hf O Hf Hf Sc O O Mg Mg Mg Mg O O O O Mg O O Mg Sc O", "tags": "01010000111000011101111001001111111001100001110001010110001110011110111022211112211121111122122211112122122121122121211221212111121112221121111211111111111111111", "positions_angstrom": [[4.026, 0.804, 6.395], [9.447, 0.558, 14.26], [7.85, 9.579, 5.549], [6.868, 7.408, 10.109], [6.425, 9.243, 6.307], [7.815, 1.216, 8.763], [9.622, 6.257, 6.224], [5.628, 2.714, 9.042], [6.42, 7.978, 11.569], [2.331, 2.064, 11.211], [0.188, 5.356, 12.877], [0.784, 2.546, 5.704], [5.471, 4.987, 5.756], [0.204, 5.222, 5.524], [9.85, 6.064, 7.843], [4.371, 6.845, 9.195], [7.08, 2.34, 9.586], [2.203, 1.974, 9.57], [6.724, 6.075, 7.816], [5.954, 6.415, 9.219], [-0.014, 4.751, 10.193], [3.809, 1.728, 11.66], [0.268, 4.223, 11.703], [9.876, 7.841, 5.877], [8.093, 5.905, 5.715], [5.354, 9.188, 11.456], [2.8, 4.302, 5.644], [1.184, 4.244, 7.717], [7.991, 3.265, 11.55], [7.013, 1.888, 11.206], [1.724, 6.272, 9.093], [3.443, 4.492, 10.223], [8.893, 0.268, 12.756], [4.716, 4.052, 9.337], [5.888, 4.985, 9.972], [3.598, 0.368, 7.929], [8.024, 10.09, 8.673], [3.065, 6.137, 10.018], [7.305, 4.034, 12.754], [4.524, 2.376, 6.239], [1.084, 0.961, 6.008], [5.212, 10.276, 5.923], [9.383, 9.387, 6.119], [8.904, 9.539, 11.683], [9.544, 3.161, 11.994], [2.355, 9.238, 12.446], [1.238, 4.073, 6.105], [2.177, 0.593, 8.717], [4.113, 4.438, 7.896], [6.6, 7.921, 15.463], [6.049, 7.687, 5.908], [2.875, 6.744, 11.444], [2.629, 0.649, 5.527], [8.284, 9.77, 10.218], [6.195, 9.37, 17.76], [6.734, 9.429, 7.909], [9.28, 9.691, 7.724], [1.032, 0.646, 7.595], [8.037, 3.604, 9.94], [1.643, 3.41, 11.822], [1.229, 0.939, 11.765], [10.432, 10.447, 5.426], [4.257, 4.004, 6.339], [5.739, 6.875, 12.51], [6.004, 10.435, 16.487], [1.374, 9.864, 11.344], [-0.068, 9.091, 11.482], [0.467, 5.274, 8.737], [0.036, 6.364, 14.144], [7.759, 8.583, 12.364], [1.9, 9.88, 9.792], [6.55, 6.152, 6.222], [4.786, 10.282, 22.482], [7.251, 8.863, 21.14], [2.236, 10.406, 22.595], [4.445, 5.924, 14.802], [6.888, 2.514, 15.645], [0.884, 10.153, 18.881], [-0.057, 1.821, 18.279], [9.759, 10.433, 22.638], [9.087, 1.859, 22.286], [-0.138, 5.659, 15.681], [-0.567, 8.683, 20.546], [8.353, 10.566, 15.331], [8.854, 5.196, 22.153], [7.334, 5.09, 15.281], [6.308, 10.55, 18.909], [-0.487, 5.361, 20.592], [4.9, 8.396, 17.744], [-0.486, 1.598, 20.554], [2.347, 7.063, 22.523], [7.275, 5.011, 20.969], [4.426, 2.092, 18.524], [-0.149, 3.522, 22.432], [7.72, 6.889, 22.613], [6.007, 10.467, 20.912], [4.786, 3.392, 14.118], [7.577, 8.522, 18.002], [4.721, 5.624, 20.45], [1.138, 6.944, 16.715], [4.815, 1.807, 20.677], [2.954, 9.054, 18.582], [3.49, 8.745, 22.034], [1.18, 3.518, 20.906], [4.689, 7.601, 15.744], [2.003, 8.772, 20.62], [0.892, 10.469, 20.989], [4.128, 2.664, 16.599], [3.542, 1.559, 22.286], [7.554, 1.261, 17.081], [9.029, 10.814, 18.106], [8.912, 8.538, 22.19], [-0.34, 6.949, 22.494], [4.592, 8.855, 20.337], [2.081, 5.31, 20.679], [5.188, 5.237, 17.476], [5.068, 2.249, 23.294], [3.543, 4.286, 15.479], [2.522, 8.493, 16.606], [7.938, 3.469, 22.994], [6.216, 6.837, 21.096], [6.947, 4.29, 17.089], [7.326, 1.379, 21.564], [9.978, 8.234, 16.591], [3.61, 5.446, 22.188], [3.589, 5.356, 18.684], [6.378, 2.605, 18.248], [3.605, 10.861, 18.434], [9.149, 7.167, 14.085], [2.767, 3.523, 22.357], [8.877, 2.829, 17.448], [0.207, 6.986, 18.66], [3.038, 0.809, 14.728], [4.839, 7.275, 22.47], [2.02, 1.654, 20.765], [0.974, 6.973, 20.925], [4.98, 1.59, 14.873], [2.509, 5.412, 16.921], [5.299, 4.802, 22.974], [1.147, 1.756, 16.794], [1.334, 1.892, 14.9], [2.721, 7.093, 18.93], [9.578, 8.875, 18.359], [6.128, 3.316, 22.055], [2.188, 9.314, 14.439], [9.738, 2.153, 14.499], [0.504, 3.593, 19.003], [9.792, 5.122, 18.649], [5.874, 5.167, 13.516], [6.986, 9.483, 14.288], [8.231, 3.492, 14.424], [5.948, 0.492, 13.637], [4.102, 8.682, 14.309], [1.92, 3.716, 14.647], [3.255, 3.495, 19.209], [3.927, 8.0, 12.364], [8.175, 5.646, 17.753], [0.444, 10.452, 14.461], [5.361, 0.626, 11.794], [8.331, 6.852, 15.861], [1.329, 7.309, 14.565]]}, "run_times": ["melt and quench of 2 cells with the learned potential PET-MAD, 64 runs (161 atoms): 1,972 to 5,791 s each on 4 vCPUs (AMD EPYC, Intel Xeon).", "r²SCAN relaxation, 128 runs (161 atoms): 85 to 767 s each on 16 vCPUs (AMD EPYC, Intel Xeon).", "HSE06 single point, 4 runs (161 atoms): 411 to 1,130 s each on 16 vCPUs (AMD EPYC, Intel Xeon)."]}